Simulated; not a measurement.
{"formula": "TlCaHgBr5", "space_group": "C2/c", "property": "Bader charges", "method": {"name": "r²SCAN+rVV10, with Bader's analysis of the density", "program": "our DFT code", "known_error": "In our tests on over 100 crystals, our DFT code's and VASP's mean charges of an element differed by 0.01 e in the median, and by about 0.3 e at most, in perchlorates, where our DFT code's match a calculation with all the electrons."}, "notes": ["Sites are numbered by element in the order of the structure's list, and are given only where an element's atoms differ by 0.05 e or more.", "A Bader charge is not an oxidation state: in a salt it's usually smaller, and in an alloy it also counts how the atoms share the space.", "Our own script averages the atoms' charges, and gives any maximum of the density on a bond between two like atoms of a non-metal or metalloid to those atoms.", "The values leave out spin–orbit coupling.", "The remaining notes are on the crystal's structure and ground state.", "Without spin–orbit coupling, the gap in r²SCAN+rVV10 of a halide of Tl or Pb is typically about 10% too narrow."], "values": {"mean_charges_e": {"Tl": 0.73, "Ca": 1.56, "Hg": 0.72, "Br": -0.6}, "charges_of_unlike_sites_e": {"Br1": -0.75, "Br2": -0.57, "Br3": -0.57}, "mean_basin_volumes_Å3": {"Tl": 33.6, "Ca": 13.8, "Hg": 26.3, "Br": 39.7}}, "structure": {"cell": {"a": 9.318, "b": 12.342, "c": 10.228, "beta": 111.72}, "sites": [["Tl", "4e", 0, 0.3496, 0.25], ["Ca", "4a", 0, 0, 0], ["Hg", "4e", 0, 0.6749, 0.25], ["Br", "4e", 0, 0.0905, 0.25], ["Br", "8f", 0.1323, 0.2099, 0.6088], ["Br", "8f", 0.1859, 0.4358, 0.9689]], "relaxed_in": "r²SCAN+rVV10", "starting_structure": "a calculated one from the Alexandria database"}, "ground_state": {"method": "r²SCAN+rVV10", "program": "our DFT code", "energy_above_hull_meV_per_atom": 52, "magnetic_order": "none"}, "run_times": {"this_property": ["Our DFT code, r²SCAN+rVV10 single point with Bader charges (16 atoms, 84 k-points): 17 s on 16 vCPUs (Intel Xeon)."]}}